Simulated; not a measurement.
{"material": "BiITe on WSi₂N₄", "family": "stacked monolayers of unlike semiconductors", "design": {"first": "WSi2N4", "second": "BiITe"}, "what": "The band offsets of one monolayer on another. The barrier for an electron is the second sheet's conduction edge less the first's, and for a hole the first's valence edge less the second's. Where a sheet's two faces are of different elements, the one named last faces the other sheet. A polar sheet's free structure may be given either way up. No sheet's stability was tested. Structures are Cartesian, in Å.", "method": "The programs are VASP 6.6.1 (our patched build r9) and our DFT code, both without spin polarisation. Each free sheet is relaxed in r²SCAN+rVV10 in VASP, within its structure type, after a rough relaxation in PBEsol. Its band edges against the vacuum are from HSE06 in VASP, plus a shift by spin–orbit coupling. Its r²SCAN edges, which are given for comparison, are also VASP's, without the coupling. For WSi₂N₄, the spin–orbit shift is from r²SCAN in VASP. For BiITe, the spin–orbit shift is the difference between HSE06's bands with and without the coupling, in our DFT code. That sheet's bands are then interpolated onto a finer k-mesh, with the help of r²SCAN's bands with the coupling, also from our DFT code. The rise in the vacuum level across BiITe is from HSE06 in VASP, plus what the coupling adds to it in our DFT code's HSE06. A slightly strained common cell gives the spacing, the binding and the dipole that joining makes, which is added to the offsets. The stack is relaxed in r²SCAN+rVV10 in VASP, with no dipole correction. Its binding and dipole are from single points in r²SCAN+rVV10 in our DFT code, with a dipole correction and without spin–orbit coupling. The common cell stands for a twisted or incommensurate stack, on which the spacing and binding depend. The sheets' mixing of states and screening of each other are left out, as are excitons, and an alloy is one ordered cell. The check against measurements used only VASP, with spin–orbit shifts from r²SCAN, so the steps in our DFT code are untested against measurement.", "check_against_measurements": {"summary": "No barrier for electrons was scored against a measurement in this family. Five between dichalcogenides of Mo, W or Pt were missed by 0.07 eV on average (Baranowski 2017, Li 2021, Catanzaro 2023, Zhao 2024, Zhang 2025). The one that was found for another sheet, from MoS₂ into BN, is converted from two measurements for holes that disagree (Xing 2020, Huberich 2026), and the calculation is 1.3 eV under their mean. The barrier for holes failed its check, mostly through doubtful measurements that it missed by up to 2.8 eV, as from WSe₂ into SnS₂ (Zribi 2019). It was 0.4 to 0.5 eV too small into BN from three dichalcogenides (Ulstrup 2019, Sushko 2020, Magorrian 2022), and 0.4 too large from MoSe₂ into PbI₂ (Xiao 2020). From WS₂ into GaS it is 0.97 eV, against 0.58 for stoichiometric GaS and 0.92 for a sulphur-poor film (Lu 2021). The least change below is a guess from those misses. No binding energy was checked.", "properties": {"barrier for electrons": {"bar": "unchecked", "least_change_taken_as_resolved": "0.6 eV"}}, "failed": {"barrier for holes": "an error in a change of 1.12 eV, against a bar of 0.35 and 1.07 for predicting no change, mostly through three doubtful measurements among nine"}}, "caution": "Some of these results are doubtful; see the notes after them.", "first": {"name": "WSi2N4", "formula": "WSi2N4", "structure_type": "seven planes, like MoSi₂N₄", "edges_against_the_facing_vacuum_eV": {"r2SCAN": {"valence": -5.199, "conduction": -2.913}, "HSE06": {"valence": -5.583, "conduction": -2.824}, "HSE06_with_spin_orbit_shift": {"valence": -5.598, "conduction": -2.868}}, "edges_in_this_cell's_zone": ["Γ", "K"], "gap_eV": 2.73, "least_direct_gap_eV": 2.76, "vacuum_rise_from_far_to_facing_side_eV": 0.0, "before_relaxing": {"symbols": ["N", "Si", "N", "W", "N", "Si", "N"], "cell": [[2.9484, 0.0, 0.0], [-1.4742, 2.553389, 0.0], [0.0, 0.0, 21.318539]], "positions": [[1.4742, 0.85113, 7.0], [0.0, 1.70226, 7.643982], [0.0, 1.70226, 9.463982], [0.0, 0.0, 10.659269], [0.0, 1.70226, 11.854557], [0.0, 1.70226, 13.674557], [1.4742, 0.85113, 14.318539]]}, "relaxed": {"symbols": ["N", "Si", "N", "W", "N", "Si", "N"], "cell": [[2.895136, 0.0, 0.0], [-1.447568, 2.507261, 0.0], [0.0, 0.0, 20.969224]], "positions": [[1.447568, 0.835754, 7.0], [0.0, 1.671507, 7.492922], [0.0, 1.671507, 9.227917], [0.0, -0.0, 10.484612], [0.0, 1.671507, 11.741307], [0.0, 1.671507, 13.476302], [1.447568, 0.835754, 13.969224]]}}, "second": {"name": "BiITe", "formula": "BiTeI", "structure_type": "octahedra, like CdI₂", "edges_against_the_facing_vacuum_eV": {"r2SCAN": {"valence": -5.803, "conduction": -3.918}, "HSE06": {"valence": -5.993, "conduction": -3.869}, "HSE06_with_spin_orbit_shift": {"valence": -5.725, "conduction": -4.751}}, "edges_in_this_cell's_zone": ["0.24 Å⁻¹ from Γ", "0.07 Å⁻¹ from Γ"], "gap_eV": 0.974, "least_direct_gap_eV": 1.144, "vacuum_rise_from_far_to_facing_side_eV": -0.572, "before_relaxing": {"symbols": ["I", "Bi", "Te"], "cell": [[4.3043, 0.0, 0.0], [-2.15215, 3.727633, 0.0], [0.0, 0.0, 17.378938]], "positions": [[0.0, 2.485089, 7.0], [0.0, 0.0, 8.698362], [2.15215, 1.242544, 10.378938]]}, "relaxed": {"symbols": ["I", "Bi", "Te"], "cell": [[4.355657, 0.0, 0.0], [-2.177829, 3.77211, 0.0], [0.0, 0.0, 17.788384]], "positions": [[-0.0, 2.51474, 7.0], [-0.0, 0.0, 9.077752], [2.177829, 1.25737, 10.788384]]}}, "alignment": "type I, with both carriers lowest in BiITe", "barriers_from_first_into_second_eV": {"electron": -1.754, "hole": -0.002}, "stack": {"principal_strains": [[-0.0075, -0.0075], [0.0077, 0.0077]], "spacing_A": 3.542, "rigid_binding_meV_per_A2": 14.04, "rise_of_second_sheet_by_the_dipole_eV": 0.129, "before_relaxing": {"symbols": ["N", "Si", "N", "W", "N", "Si", "N", "N", "Si", "N", "W", "N", "Si", "N", "N", "Si", "N", "W", "N", "Si", "N", "N", "Si", "N", "W", "N", "Si", "N", "N", "Si", "N", "W", "N", "Si", "N", "N", "Si", "N", "W", "N", "Si", "N", "N", "Si", "N", "W", "N", "Si", "N", "I", "Bi", "Te", "I", "Bi", "Te", "I", "Bi", "Te"], "cell": [[7.602234, 0.0, 0.0], [3.801117, 6.583728, 0.0], [0.0, 0.0, 28.042608]], "positions": [[8.14525, 5.956707, 7.0], [7.602234, 4.389152, 7.492922], [7.602234, 4.389152, 9.227917], [9.231284, 4.702663, 10.484612], [7.602234, 4.389152, 11.741307], [7.602234, 4.389152, 13.476302], [8.14525, 5.956707, 13.969224], [5.973183, 4.075641, 7.0], [5.430167, 2.508087, 7.492922], [5.430167, 2.508087, 9.227917], [7.059217, 2.821598, 10.484612], [5.430167, 2.508087, 11.741307], [5.430167, 2.508087, 13.476302], [5.973183, 4.075641, 13.969224], [3.801116, 2.194576, 7.0], [3.2581, 0.627022, 7.492922], [3.2581, 0.627022, 9.227917], [4.88715, 0.940533, 10.484612], [3.2581, 0.627022, 11.741307], [3.2581, 0.627022, 13.476302], [3.801116, 2.194576, 13.969224], [1.62905, 0.313511, 7.0], [4.88715, 5.329685, 7.492922], [4.88715, 5.329685, 9.227917], [6.5162, 5.643196, 10.484612], [4.88715, 5.329685, 11.741307], [4.88715, 5.329685, 13.476302], [1.62905, 0.313511, 13.969224], [3.2581, 5.016174, 7.0], [2.715084, 3.44862, 7.492922], [2.715084, 3.44862, 9.227917], [4.344133, 3.762131, 10.484612], [2.715084, 3.44862, 11.741307], [2.715084, 3.44862, 13.476302], [3.2581, 5.016174, 13.969224], [8.688267, 3.135109, 7.0], [8.145251, 1.567554, 7.492922], [8.145251, 1.567554, 9.227917], [2.172067, 1.881065, 10.484612], [8.145251, 1.567554, 11.741307], [8.145251, 1.567554, 13.476302], [8.688267, 3.135109, 13.969224], [6.5162, 1.254043, 7.0], [9.774301, 6.270218, 7.492922], [9.774301, 6.270218, 9.227917], [0.0, 0.0, 10.484612], [9.774301, 6.270218, 11.741307], [9.774301, 6.270218, 13.476302], [6.5162, 1.254043, 13.969224], [6.645194, 2.364576, 21.042608], [7.912234, 4.559152, 18.964856], [5.378155, 4.559153, 17.254224], [2.844078, 0.17, 21.042608], [4.111117, 2.364576, 18.964856], [1.577038, 2.364576, 17.254224], [2.844078, 4.559152, 21.042608], [0.31, 0.17, 18.964856], [5.378155, 0.17, 17.254224]]}, "relaxed": {"symbols": ["N", "Si", "N", "W", "N", "Si", "N", "N", "Si", "N", "W", "N", "Si", "N", "N", "Si", "N", "W", "N", "Si", "N", "N", "Si", "N", "W", "N", "Si", "N", "N", "Si", "N", "W", "N", "Si", "N", "N", "Si", "N", "W", "N", "Si", "N", "N", "Si", "N", "W", "N", "Si", "N", "I", "Bi", "Te", "I", "Bi", "Te", "I", "Bi", "Te"], "cell": [[7.602234, 0.0, 0.0], [3.801117, 6.583728, 0.0], [0.0, 0.0, 28.29977]], "positions": [[8.145332, 5.95644, 7.000081], [7.602172, 4.389134, 7.499498], [7.602216, 4.38916, 9.231577], [9.231177, 4.703045, 10.492961], [7.602328, 4.389423, 11.753233], [7.602131, 4.389339, 13.482363], [8.14396, 5.95535, 13.98318], [5.973304, 4.075884, 7.000016], [5.430374, 2.508417, 7.499937], [5.430071, 2.508099, 9.232377], [7.059567, 2.821406, 10.492784], [5.429991, 2.507694, 11.754788], [5.430389, 2.507966, 13.485112], [5.974792, 4.074779, 13.978773], [3.801066, 2.194574, 7.001307], [3.258227, 0.626617, 7.499948], [3.258141, 0.627064, 9.232401], [4.887404, 0.940516, 10.493189], [3.258014, 0.627176, 11.755602], [3.258189, 0.626887, 13.486567], [3.801553, 2.194653, 13.987587], [1.629147, 0.313608, 7.000802], [4.887219, 5.329745, 7.499731], [4.887047, 5.329688, 9.23225], [6.515816, 5.643057, 10.492905], [4.886703, 5.329894, 11.755793], [4.887486, 5.329614, 13.486975], [1.629137, 0.313784, 13.986879], [3.258072, 5.015988, 7.000782], [2.714611, 3.448655, 7.499939], [2.715046, 3.448509, 9.23242], [4.343908, 3.762333, 10.493193], [2.71533, 3.448659, 11.755479], [2.714887, 3.448614, 13.486297], [3.258122, 5.015757, 13.987475], [8.687921, 3.135124, 7.0], [8.145081, 1.567606, 7.499699], [8.145239, 1.567454, 9.23219], [2.172044, 1.880803, 10.493156], [8.145547, 1.567139, 11.75529], [8.145432, 1.56808, 13.48597], [8.68716, 3.136754, 13.98009], [6.515976, 1.254123, 7.000797], [9.774263, 6.270068, 7.499718], [9.774358, 6.270242, 9.232249], [-2.9e-05, -4e-05, 10.493393], [9.774513, 6.270436, 11.756216], [9.774081, 6.270061, 13.487776], [6.51671, 1.254894, 13.985258], [6.64505, 2.364942, 21.29977], [7.912528, 4.559348, 19.226526], [5.376241, 4.561251, 17.527056], [2.84472, 0.170035, 21.298994], [4.111168, 2.364646, 19.227595], [1.578055, 2.362777, 17.526631], [2.843716, 4.558578, 21.299169], [0.31005, 0.169688, 19.226998], [5.378824, 0.169706, 17.525771]]}}, "notes_on_the_results": {"warnings": ["One barrier is too near zero for this method to settle the type of alignment."]}, "run_times": ["HSE06 bands of a free sheet in our DFT code, on 12×12 k-points (3 atoms): 35 s on 16 vCPUs (Intel Xeon).", "HSE06 bands of a free sheet with spin–orbit coupling in our DFT code, on 12×12 k-points (3 atoms): 598 s on 16 vCPUs (Intel Xeon).", "r²SCAN bands of a free sheet with spin–orbit coupling in our DFT code, on 24×24 k-points (3 atoms): 79 s on 16 vCPUs (Intel Xeon).", "single point in r²SCAN+rVV10, in our DFT code, 3 runs (9 to 58 atoms): 17 to 57 s each on 8 vCPUs (AMD EPYC, Intel Xeon)."]}